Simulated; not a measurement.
{"formula": "KOs(PO4)2", "space_group": "R-3", "property": "a calculation that gave no result", "of": {"calculation": "magnetocrystalline anisotropy", "settings": {"functional": "r2SCAN", "self-consistent": false}}, "method": {"name": "magnetocrystalline anisotropy, for the crystal as relaxed in r²SCAN", "program": "dft"}, "notes": ["The remaining notes are on the crystal's structure and ground state.", "With spin–orbit coupling a gap in r²SCAN is usually too narrow, so it needn't be nearer the real one than the gap without.", "The magnetic orders were compared without spin–orbit coupling, which is strong on Os, and can change which is lowest.", "r²SCAN can choose the wrong magnetic order, or give one to a crystal that really has none."], "caution": "The crystal's structure or ground state is in some doubt; see the notes after the results.", "structure": {"cell": {"a": 4.792, "c": 25.224}, "sites": [["K", "3a", 0, 0, 0], ["Os", "3b", 0, 0, 0.5], ["P", "6c", 0, 0, 0.235], ["O", "6c", 0, 0, 0.2937], ["O", "18f", 0.016, 0.3819, 0.8786]], "relaxed_in": "r²SCAN", "starting_structure": "a calculated one, made by putting other elements into a structure from the Materials Project or the Crystallography Open Database and relaxing it with the learned potential PET-OMat"}, "ground_state": {"method": "r²SCAN", "program": "dft", "energy_above_hull_meV_per_atom": 9, "magnetic_order": "antiferromagnetic"}, "notes_on_the_results": {"notes": ["The anisotropy is not settled, since second variation couldn't be solved, and self-consistent runs alone aren't made for an order of so low a symmetry. The finest k-mesh has 36 points, with a smearing of 0.05 eV.", "The remaining notes are on the crystal's structure and ground state.", "A non-collinear magnetic order, of which none was calculated, is likely to be lower.", "Without a U, the gap in r²SCAN of a compound with moments on an open d shell can be several times too narrow."]}, "run_times": {"this_calculation": ["r²SCAN single point with force-theorem magnetic anisotropy, stopped by an error (24 atoms, 36 k-points, spin-polarised): 63 s on 16 vCPUs (Intel Xeon).", "r²SCAN single point (24 atoms, 36 k-points, spin-polarised): 24 s on 16 vCPUs (Intel Xeon).", "pymatgen, Ewald sums of magnetic dipoles: 1 s on 4 vCPUs (AMD EPYC).", "Together these used 23 vCPU-minutes."]}}